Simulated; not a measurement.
{"formula": "CuAu5Si", "space_group": "P4/mmm", "property": "band gap", "method": {"name": "HSE06, without phonons or spin–orbit coupling", "program": "dft", "known_error": "In our tests HSE06 closed several narrow gaps, of up to 0.3 eV, and an optical one of 0.75 eV. A zero can also be false where the real crystal has a lower symmetry."}, "structure": {"cell": {"a": 4.145, "c": 6.859}, "sites": [["Cu", "1a", 0, 0, 0], ["Au", "1c", 0.5, 0.5, 0], ["Au", "4i", 0, 0.5, 0.2837], ["Si", "1d", 0.5, 0.5, 0.5]], "relaxed_in": "r²SCAN", "starting_structure": "a calculated one from the Open Quantum Materials Database"}, "values": {"band_gap_eV": 0.0, "band_gap_with_spin_orbit_eV": null}, "ground_state": {"method": "r²SCAN", "program": "dft", "energy_above_hull_meV_per_atom": 33, "band_gap_eV": 0.0, "band_gap_with_spin_orbit_eV": 0.0, "magnetic_order": "none"}, "notes_on_the_results": {"notes": ["HSE06 with spin–orbit coupling wasn't run, since so plain a metal would have no gap with it either."]}, "run_times": {"this_property": ["HSE06 single point with band energies (7 atoms, 128 k-points, bands at 4 k-points): 12 s on 16 vCPUs (AMD EPYC)."]}}